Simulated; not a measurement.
{"film": "amorphous In–Si oxide (In:Si = 5:1)", "defect": "one added H", "series": "Added H atoms in amorphous In–Si oxide (In:Si = 5:1), from site to site", "method": "Plane-wave PAW DFT in our DFT code, at the one k-point (¼, ¼, ¼) and at the film's own fixed lattice. r²SCAN found the structures, with the middle of a smooth cutoff at 330 eV in the searches and then at 540 eV. HSE06, DD-PBE0 and HISS are single points at those structures, at 510 eV. DD-PBE0 has 1/ε∞ = 0.274 of exact exchange, by the film's calculated ε∞, and HISS is a double range-separated hybrid. An even number of electrons was relaxed without spin, and then tested for a lower magnetic state in r²SCAN, but in the hybrids only at saddles with a narrow gap. \"HSE06, relaxed\" is no single point, but has each structure converged again in HSE06. At each charge DFT relaxed starting structures about the site, and for a full shell that stayed there a learned potential proposed more. The lowest form at the site was taken, which needn't be the lowest in the cell. Where hops were searched, it then settled, step by step, into any lower minimum that it reaches with its electrons kept, either over less than 0.2 eV or, if that minimum is no hop away, by a way no higher than its lowest hop. Values are for the settled form unless they say otherwise. H was searched throughout one sphere, of radius 3.5 Å about an O, so its forms lie at different places. At +1 it's a hydroxyl. At −1 it was searched as H⁻ on metal, and separately as a hydroxyl beside two electrons that metals trap within 4.2 Å of the H, and a level takes the lower of those in each method unless it says otherwise. That second search mostly began by drawing two metals together as the O between them made way, or by making room for a lone pair on any Sn, Sb or Ge. It had no learned potential, hops or settling, so how fast its form arises is unknown, and charge 0 wasn't started from it. A formation energy has the Fermi level at the conduction edge, counts O from ½O₂ and H from ½H₂ at rest, and has Kumagai and Oba's correction for a charge's images. A level (q/q′) is the Fermi level at which those charges tie. Levels are counted from the same method's conduction edge in the perfect cell, with its atoms at rest, so a negative one is in the gap and a positive one in the band. That edge is at Γ, from a 2×2×2 mesh. Electrons that spread over more than a quarter of the atoms are the band's, and give no value. Atoms' shares and charges, lengths and harmonic wavenumbers are r²SCAN's. A free energy adds the ideal gas and three modes for each atom that comes or goes, and no other change in the film's vibrations or edges. To see whether the glass itself had relaxed, each full shell's form was undone, with any missing O put back in the best of up to 25 holes. A form one hop away wasn't, and may include such a gain. It's the end of one of the lowest few hops, and others may end lower. A metal counts as bonded to O and to H within 2.65 and 2.45 Å for In and 2.15 and 1.95 Å for Si. A bond to O is broken or made if it passes that by 0.15 Å on both sides. Coordinates are in Å from the O, the vacant site, the H or the middle of two H.", "film's_making": "The film is modelled by 6 cubic and periodic cells of 155 atoms, with no surface and no hydrogen of their own. They're fully oxidised (In at +3, Si at +4), so no cation dopes them, and they have no carriers. A learned potential cooled each from a melt, at 30 K/ps from 1,900 to 700 K, at no pressure. Its cations began mixed at random, and cells so small can't show whether they would separate. r²SCAN relaxed the cells to zero pressure, though a cube keeps a shear stress, mostly of 1 to 2 GPa, and aged them: it put a vacancy (neutral, and +2) or a proton at each O, or a hydride beside each metal atom, relaxed, undid that and relaxed again, and kept forms that were over 0.04 eV lower with no O–O or metal–metal bond. A wider search can still find lower ones. A sputtered or ALD film isn't made so, and its structure may differ.", "known_errors": "A random sample of defects was repeated, across some tens of amorphous oxides of In or Sn with various other cations. At the same structures, 34 r²SCAN levels differed in VASP by 0.03 eV, and 70 formation energies by 0.05 (root mean squares; 2 and 4% of the gap). From each method's conduction edge, 136 levels lay on average 0.53 eV higher in r²SCAN than in the RPA with G₀W₀'s edge, and 0.38 higher in HSE06 (20 and 14% of G₀W₀'s gap). DD-PBE0's and HISS's differed from the RPA's by 2 and 4% of it (root mean squares), though their gaps are 19 and 23% wider. None of those was a one-electron level, or that of a hydroxyl's own search. At 16 sites in ten oxides with other cations than In, Ga and Zn, about 50% more starts were added to r²SCAN's search for a hydroxyl at −1. Fourteen kept their energy within 0.05 eV. One came out 0.09 eV higher, and one 0.74 lower, which lowers its level by about a third of r²SCAN's gap. The following tests are of the same methods in amorphous In–Ga–Zn oxides. At 34 sites r²SCAN's search was repeated with twice the effort and another seed. Of their 60 forms, 49 kept their energy within 0.05 eV. Seven came out lower, by up to 0.4 eV (about 30% of r²SCAN's gap), and four higher, by up to 0.75. Forms in five compositions were relaxed again in cells eight times as large, in r²SCAN at the lower cutoff and with no new search. Some bare vacancies then gave their electrons to the band, and fell by 0.4 to 1.5 eV (30% of r²SCAN's gap or more), so the small cell can hold forms that a film wouldn't. They were all three neutral ones whose filled level lay within 0.3 eV of the conduction edge, three of 13 from there to 0.7, and seven of nine at +1 within 0.6, but none of 13 deeper forms. With electrons kept at the defect, 39 levels moved by 0.05 eV (root mean square; 4% of that gap), and 81 formation energies by 0.06, but 20 others, in which more than five atoms move over 0.5 Å, by 0.18 (15%). Those tests were made before the hydroxyl was searched at −1. With about twice the starts its energy stayed within 0.05 eV at 17 of 24 sites, fell at six, by up to 0.3 eV (about 25% of r²SCAN's gap), and rose at one, by 0.4. A site then also starts from the whole cell's other minima, which lowered about one in eight, by a median of 0.3 eV and up to 1.2. Others may be missed by as much. In cells eight times as large, 20 forms with two electrons trapped beside one H were relaxed again too. Five of the nine whose filled level lay over r²SCAN's conduction edge or within 0.3 eV of it gave them to the band, but none of 11 deeper ones. With their electrons kept, their levels moved by 0.05 eV (root mean square; 3% of r²SCAN's gap). With the hydroxyl, 13 r²SCAN levels differed in VASP by 0.02 eV (2% of the gap), and 11 lay on average 0.57 eV over the RPA's, HSE06's 0.36 over, DD-PBE0's 0.04 under and HISS's 0.06 over (19, 12, 1 and 2% of G₀W₀'s gap). The correction for images puts its whole charge at the H, which by a model of two point charges lowers its level by about 0.02 eV.", "lab_check": "Nothing that this method gives for defects in this film has been checked against measurements. Against six measured amorphous oxides with Sn or Mg, HSE06's gaps were on average 31% too narrow, and HISS's and DD-PBE0's 12 and 15% off (root mean squares). What follows is of the same method in oxides of In, Ga and Zn alone. We found no measured thermodynamic level or formation energy of this defect in an amorphous film, so those and their trends with composition are unchecked. r²SCAN and HSE06 make H a shallow donor in crystalline ZnO, In₂O₃ and β-Ga₂O₃, as H or muonium is observed to be, while DD-PBE0 and HISS put its (+1/−1) level 0.3 eV under β-Ga₂O₃'s conduction edge. In dense amorphous InGaZnO₄ each method makes the lowest H⁺ stabler than the lowest H⁻ up to the conduction edge, in all eight cells, and in HSE06 no neutral atom was stable at any of 58 sites, as measured carriers and muons imply. A hydroxyl beside two trapped electrons, which was searched after that check, is stabler than the cell's lowest H⁺ at the edge in one of them in DD-PBE0 and HISS, and in none in r²SCAN or HSE06. With no bar set, H⁻'s filled level there (at the 50 or so sites where it stood out from the valence band) was on average 27% shallower in HSE06 than a measured state that grows with H but may be OH's, and 3 to 6% deeper in HISS and DD-PBE0. Five of hydrogen's harmonic wavenumbers in crystalline ZnO and In₂O₃ were 5.3% from measured ones in r²SCAN (root mean square, with the stretches' anharmonicity taken out), which just misses our bar of 5%. HSE06's gap of amorphous InGaZnO₄ is 21% under measured ones, and DD-PBE0's and HISS's are 8 to 9% over.", "cell": {"atoms": "In50 Si10 O95", "side_Å": 12.69, "film's_density_g/cm³": 6.14}, "site": "cell 5, site 129, an O that was chosen at random, apart from its cell's others", "cell's_gap_eV": {"r²SCAN": 1.48, "HSE06": 2.53, "DD-PBE0": 3.47, "HISS": 3.5, "HSE06, relaxed": 2.61}, "calculated_static_permittivity_in_the_correction": 13.7, "charges": [{"charge": "+1", "starting_structures": "61, of which 16 went to another place or bonding", "hydrogen_is": "a hydroxyl", "hydrogen": [{"nearest_O_Å": 0.973, "next_O_Å": 2.3, "between_those_O_Å": 3.16, "nearest_O's_metals": "In at 2.25 Å (6 O), In at 2.30 Å (6 O), In at 2.32 Å (5 O)", "Bader_charge_e": 0.6}], "from_the_chosen_site_Å": 2.35, "film's_change": {"furthest_move": "O by 0.50 Å", "bonds_made": "1 In–O"}, "atoms_within_3.5_Å_xyz": "H 0.00 0.00 0.00; O -0.21 0.89 -0.33; O -0.72 -2.16 0.30; O 1.88 0.78 1.67; In 0.40 2.25 1.36; In 1.07 1.26 -2.22; In -2.48 1.25 -0.45; O 2.31 -1.76 -0.25; In -0.99 -1.75 -2.16; O 0.80 -0.76 -2.82; O -2.61 -0.54 -1.52; In 1.15 -2.79 1.11; O 0.95 -1.44 2.85; O 2.49 2.03 -0.91; O -1.97 2.45 1.33", "H's_wavenumbers_cm⁻¹": [3640, 923, 720], "formation_energy_eV": {"r²SCAN": -0.99, "HSE06": -0.85, "DD-PBE0": -0.47, "HISS": -0.54, "HSE06, relaxed": -0.81}, "of_which_the_images'_correction_in_r²SCAN_eV": 0.11, "to_add_for_a_free_energy_eV": {"for its H, against 0.05 bar of H₂": {"100 °C": 0.44, "250 °C": 0.57}}}, {"charge": "0", "searched_without": "any start from the hydroxyl beside trapped electrons, which with one electron may be a form too, and the lowest", "starting_structures": "2, of which 1 gave electrons to the conduction band", "hydrogen_is": "H on metal", "hydrogen": [{"nearest_O_Å": 2.424, "its_metals": "In at 2.32 Å (5 O)", "Bader_charge_e": -0.01}], "from_the_chosen_site_Å": 3.98, "film's_change": {"furthest_move": "O by 0.08 Å"}, "formation_energy_eV": {"r²SCAN": 2.17, "HSE06": 2.33, "DD-PBE0": 2.33, "HISS": 2.34}}, {"charge": "−1", "searched_as": "H⁻ on metal", "starting_structures": "45, of which 10 gave electrons to the conduction band", "hydrogen_is": "H on metal", "hydrogen": [{"nearest_O_Å": 2.502, "its_metals": "In at 1.79 Å (4 O), In at 2.35 Å (5 O)", "Bader_charge_e": -0.41}], "from_the_chosen_site_Å": 3.19, "film's_change": {"furthest_move": "In by 0.94 Å", "move_over_0.5_Å": "1 In and 1 O", "bonds_broken": "1 In–O", "bonds_made": "1 In–O"}, "atoms_within_3.5_Å_xyz": "H 0.00 0.00 0.00; In 1.52 -0.13 0.94; In -0.99 -2.13 -0.17; O -2.41 -0.67 0.11; O 0.51 -2.22 1.31; O 2.28 1.11 -0.77; O -1.09 2.63 0.09; O 2.64 -1.44 -0.40; In -2.75 1.06 -0.99; O 0.59 0.11 -3.15; O -0.71 -2.09 -2.33; Si -0.95 2.78 1.70; In 2.46 -0.40 -2.31; Si -0.77 -0.75 -3.26; O 1.72 0.13 2.98; O 0.58 2.59 2.26", "H's_wavenumbers_cm⁻¹": [1555, 800, 432], "highest_filled_Kohn–Sham_level_with_over_8%_on_H,_where_near_or_over_the_valence_edge_eV": {"HSE06": -2.2, "DD-PBE0": -3.1, "HISS": -3.02, "HSE06, relaxed": -2.23}, "formation_energy_eV": {"r²SCAN": 1.54, "HSE06": 1.42, "DD-PBE0": 1.02, "HISS": 1.03, "HSE06, relaxed": 1.38}, "of_which_the_images'_correction_in_r²SCAN_eV": 0.11, "a_lower_form_one_hop_away": {"hop": "from H on metal to a hydroxyl", "barrier_in_r²SCAN_eV": 0.68, "formation_energy_eV": {"r²SCAN": 0.9, "HSE06": 0.76, "DD-PBE0": 0.38, "HISS": 0.48, "HSE06, relaxed": 0.69}}, "to_add_for_a_free_energy_eV": {"for its H, against 0.05 bar of H₂": {"100 °C": 0.28}}}, {"charge": "−1", "searched_as": "a hydroxyl beside two trapped electrons", "starting_structures": "81, of which 39 gave electrons to the conduction band, 10 went to another place or bonding and 7 trapped their charge elsewhere in the film, but the structure given came from the searches for H⁻ and its hops", "hydrogen_is": "a hydroxyl", "hydrogen": [{"nearest_O_Å": 1.004, "next_O_Å": 1.74, "between_those_O_Å": 2.69, "nearest_O's_metals": "Si at 1.67 Å (4 O), In at 2.24 Å (5 O)", "Bader_charge_e": 0.66}], "trapped_electrons": {"of_the_highest_filled_level": "In with 3 O has 21% (and gains 0.72 e), In with 4 O has 13% (and gains 0.39 e)", "closest_of_those_metals": "In–In at 2.77 Å, against 3.23 in the perfect film"}, "from_the_chosen_site_Å": 3.28, "film's_change": {"furthest_move": "O by 1.30 Å", "move_over_0.5_Å": "4 O and 1 In", "bonds_broken": "3 In–O", "bonds_made": "1 In–O"}, "atoms_within_3.5_Å_xyz": "H 0.00 0.00 0.00; O -0.82 0.58 -0.04; O 1.01 -1.29 0.59; Si -0.82 2.13 -0.68; O 0.70 -0.39 -2.35; In -2.62 -0.71 -0.31; In 1.53 -0.38 2.38; O 2.64 0.75 -0.86; O -1.37 -2.33 -1.12; In -0.48 -2.84 0.71; O 0.52 2.91 -0.31; O -2.18 -1.78 1.37; Si 2.03 0.55 -2.39; In -0.67 1.23 2.87; O -0.95 2.08 -2.31", "H's_wavenumbers_cm⁻¹": [2957, 1170, 822], "trapped_electrons'_Kohn–Sham_level_eV": {"r²SCAN": -0.29, "HSE06": -0.88, "DD-PBE0": -1.71, "HISS": -1.43, "HSE06, relaxed": -0.95}, "formation_energy_eV": {"r²SCAN": 0.9, "HSE06": 0.76, "DD-PBE0": 0.38, "HISS": 0.48, "HSE06, relaxed": 0.69}, "of_which_the_images'_correction_in_r²SCAN_eV": 0.1, "to_add_for_a_free_energy_eV": {"for its H, against 0.05 bar of H₂": {"100 °C": 0.42}}, "relaxed_at_+1,_in_r²SCAN_at_the_lower_cutoff": {"over_the_form_given_at_+1_eV": -0.16, "film's_furthest_atom_from_its_first_place_Å": 0.61}}], "level_(+1/−1)_from_the_conduction_edge_eV": {"r²SCAN": 0.94, "HSE06": 0.81, "DD-PBE0": 0.43, "HISS": 0.51, "HSE06, relaxed": 0.75}, "that_level_with_each_form_at_−1_eV": {"searched as H⁻ on metal": {"r²SCAN": 1.26, "HSE06": 1.14, "DD-PBE0": 0.75, "HISS": 0.79, "HSE06, relaxed": 1.1}, "searched as a hydroxyl beside two trapped electrons": {"r²SCAN": 0.94, "HSE06": 0.81, "DD-PBE0": 0.43, "HISS": 0.51, "HSE06, relaxed": 0.75}}, "that_level_with_the_lower_forms_one_hop_away_eV": {"r²SCAN": 0.94, "HSE06": 0.81, "DD-PBE0": 0.43, "HISS": 0.51, "HSE06, relaxed": 0.75}, "stable_charge_at_the_conduction_edge,_before_any_hop": {"r²SCAN": "+1", "HSE06": "+1", "DD-PBE0": "+1", "HISS": "+1", "HSE06, relaxed": "+1"}, "those_methods_agree_on_it": true, "notes": ["At charge 0, relaxing in HSE06 led to another structure, with a move of 0.2 Å, so that has no value.", "In the second form at −1, in r²SCAN, the highest filled level lies over the conduction edge or within 0.3 eV of it, so in a larger cell the band may take its electrons."], "note_on_the_runs": "A run of rough relaxations has up to four, with the time of all and the steps of the longest.", "run_times": ["rough r²SCAN relaxations of a search, in our DFT code, 56 runs (155 to 156 atoms): 44 to 1,823 s each on 4 vCPUs (AMD EPYC, Intel Xeon).", "relaxations with a learned potential, and not DFT, 2 runs (156 atoms): 6 to 8 s each on one shared H100.", "r²SCAN relaxation and single point, in our DFT code, 5 runs (155 to 156 atoms): 178 to 269 s each on 8 vCPUs (AMD EPYC).", "single points in HSE06, DD-PBE0, HISS, with the search for lower states, in our DFT code, 5 runs (155 to 156 atoms): 35 to 88 s each on one H100.", "HSE06 relaxation and single point, in our DFT code, 5 runs (155 to 156 atoms): 20 to 46 s each on one H100.", "r²SCAN force constants by finite differences, in our DFT code, 3 runs (156 atoms): 207 to 887 s each on 8 vCPUs (AMD EPYC, Intel Xeon).", "the molecule H₂ in each method, in our DFT code (2 atoms): 158 s on 8 vCPUs (AMD EPYC).", "single points in r²SCAN, HSE06, DD-PBE0, HISS, with the search for lower states, in our DFT code (155 atoms): 107 s on one H100.", "single points in HSE06, with the search for lower states, in our DFT code (155 atoms): 32 s on one H100."]}